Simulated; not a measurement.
{"series": "Grain boundaries in MgO (rock salt): the misorientation of the (310) twin, on other planes through [001]", "what_changes": "the plane's inclination to (310)", "about": "These values are gathered from the members' own records, and the series may have further members that aren't given here. A pair of members is compared in the methods that have both. The methods disagree on it if two put it in opposite orders, each by more than any stated margin, and it's otherwise too close to tell if one is within that margin. Signs are counted likewise. A percentage is null where the mean size is within the margin. Agreement between methods doesn't show that they're right.", "quantities": [{"quantity": "the boundary's energy, in J/m²", "methods_and_checks": ["DFT at 0 K in the DFT code, on the lowest form that a search with potentials found, but for any that was set aside. r²SCAN relaxed it, and HSE06 and PBEsol are single points, scaled to their own bulk volumes. The boundary has the crystal's own composition. The parted faces keep the boundary's repeat, with no larger reconstruction, and may keep part of the boundary. A larger repeat or a further search may find a weaker cut. Too few measurements could be compared to pass or fail our energies of oxides' boundaries. The mean error of r²SCAN was 0.83 J/m² for 2 loosely measured polycrystals, MgO and Al₂O₃ (45% of their size). Two or three ordered boundaries stood for each."], "members": [{"member": "0.0°, Σ5 (310)[001] symmetric tilt boundary", "r²SCAN": 1.704, "HSE06": 1.581, "PBEsol": 1.617}, {"member": "18.4°, Σ5 (430)/(100)[001] asymmetric tilt boundary", "r²SCAN": 1.814, "HSE06": 1.694, "PBEsol": 1.724}, {"member": "45.0°, Σ5 (210)[001] symmetric tilt boundary", "r²SCAN": 1.555, "HSE06": 1.451, "PBEsol": 1.482}], "agreement": {"margin": 0.02, "all methods": {"on_each_member's_sign": {"agree": 3, "disagree": 0}, "on_each_pair's_order": {"agree": 3, "disagree": 0}}, "HSE06 against r²SCAN": {"on_each_member's_sign": {"agree": 3, "disagree": 0}, "on_each_pair's_order": {"agree": 3, "disagree": 0}, "mean_difference": -0.116, "mean_absolute_difference_as_percent_of_the_mean_size": 6.8, "mean_absolute_difference_in_changes_between_members_as_percent_of_their_mean_size": 7.3}, "PBEsol against r²SCAN": {"on_each_member's_sign": {"agree": 3, "disagree": 0}, "on_each_pair's_order": {"agree": 3, "disagree": 0}, "mean_difference": -0.0833, "mean_absolute_difference_as_percent_of_the_mean_size": 4.9, "mean_absolute_difference_in_changes_between_members_as_percent_of_their_mean_size": 6.6}}}, {"quantity": "the work of separation, in J/m²", "methods_and_checks": ["DFT at 0 K in the DFT code, on the lowest form that a search with potentials found, but for any that was set aside. r²SCAN relaxed it, and HSE06 and PBEsol are single points, scaled to their own bulk volumes. The boundary has the crystal's own composition. The parted faces keep the boundary's repeat, with no larger reconstruction, and may keep part of the boundary. A larger repeat or a further search may find a weaker cut. Too few measurements could be compared to pass or fail our energies of oxides' boundaries. The mean error of r²SCAN was 0.83 J/m² for 2 loosely measured polycrystals, MgO and Al₂O₃ (45% of their size). Two or three ordered boundaries stood for each."], "members": [{"member": "0.0°, Σ5 (310)[001] symmetric tilt boundary", "r²SCAN": 1.51, "HSE06": 1.39, "PBEsol": 1.39}, {"member": "18.4°, Σ5 (430)/(100)[001] asymmetric tilt boundary", "r²SCAN": 1.13, "HSE06": 1.02, "PBEsol": 1.03}, {"member": "45.0°, Σ5 (210)[001] symmetric tilt boundary", "r²SCAN": 2.12, "HSE06": 1.98, "PBEsol": 1.96}], "agreement": {"margin": 0.04, "all methods": {"on_each_member's_sign": {"agree": 3, "disagree": 0}, "on_each_pair's_order": {"agree": 3, "disagree": 0}}, "HSE06 against r²SCAN": {"on_each_member's_sign": {"agree": 3, "disagree": 0}, "on_each_pair's_order": {"agree": 3, "disagree": 0}, "mean_difference": -0.123, "mean_absolute_difference_as_percent_of_the_mean_size": 7.8, "mean_absolute_difference_in_changes_between_members_as_percent_of_their_mean_size": 3.0}, "PBEsol against r²SCAN": {"on_each_member's_sign": {"agree": 3, "disagree": 0}, "on_each_pair's_order": {"agree": 3, "disagree": 0}, "mean_difference": -0.127, "mean_absolute_difference_as_percent_of_the_mean_size": 8.0, "mean_absolute_difference_in_changes_between_members_as_percent_of_their_mean_size": 6.1}}}, {"quantity": "the excess volume, in Å³/Å²", "methods_and_checks": ["DFT at 0 K in the DFT code, on the lowest form that a search with potentials found, but for any that was set aside. r²SCAN relaxed it, and HSE06 and PBEsol are single points, scaled to their own bulk volumes. The boundary has the crystal's own composition. The parted faces keep the boundary's repeat, with no larger reconstruction, and may keep part of the boundary. A larger repeat or a further search may find a weaker cut. Too few measurements could be compared to pass or fail our energies of oxides' boundaries. The mean error of r²SCAN was 0.83 J/m² for 2 loosely measured polycrystals, MgO and Al₂O₃ (45% of their size). Two or three ordered boundaries stood for each."], "members": [{"member": "0.0°, Σ5 (310)[001] symmetric tilt boundary", "r²SCAN": 1.29}, {"member": "18.4°, Σ5 (430)/(100)[001] asymmetric tilt boundary", "r²SCAN": 1.21}, {"member": "45.0°, Σ5 (210)[001] symmetric tilt boundary", "r²SCAN": 1.0}]}]}